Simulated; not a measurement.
{"formula": "Na2CuSi4O10", "space_group": "P-1", "property": "altermagnetism and spin splitting", "method": {"name": "r²SCAN+U (U = 3 eV on Cu)", "program": "dft", "known_error": "Its classing of a given order agreed with a second analysis for all 137 antiferromagnets in our tests, so it is as sure as the calculated order and structure."}, "notes": ["These values belong to the calculated collinear order, which may well not be the real one, and another order would have others.", "The remaining notes are on the crystal's structure and ground state.", "In our tests on ten oxides and oxychlorides of divalent Cu, the gap in r²SCAN with a U missed measured ones by 0.4 eV on average, and was from 1.0 too narrow to 0.4 too wide.", "r²SCAN+U can choose the wrong magnetic order, or give one to a crystal that really has none."], "caution": "The crystal's structure or ground state is in some doubt; see the notes after the results.", "values": {"is_altermagnet": false, "largest_spin_moment_within_a_sphere_μB": 0.75}, "structure": {"cell": {"a": 6.936, "b": 7.604, "c": 9.738, "alpha": 105.68, "beta": 98.63, "gamma": 115.1}, "sites": [["Na", "2i", 0.1864, 0.2762, 0.0241], ["Na", "2i", 0.1839, 0.6425, 0.4207], ["Cu", "2i", 0.3153, 0.362, 0.5734], ["Si", "2i", 0.0643, 0.8713, 0.7509], ["Si", "2i", 0.2752, 0.6457, 0.8535], ["Si", "2i", 0.3552, 0.1075, 0.2643], ["Si", "2i", 0.4554, 0.7485, 0.1917], ["O", "2i", 0.0356, 0.2772, 0.4197], ["O", "2i", 0.101, 0.0514, 0.1808], ["O", "2i", 0.1106, 0.7509, 0.8591], ["O", "2i", 0.1664, 0.4328, 0.7154], ["O", "2i", 0.2907, 0.093, 0.797], ["O", "2i", 0.319, 0.6133, 0.0124], ["O", "2i", 0.343, 0.8875, 0.2629], ["O", "2i", 0.4309, 0.582, 0.2662], ["O", "2i", 0.4619, 0.2803, 0.4284], ["O", "2i", 0.4854, 0.177, 0.1458]], "relaxed_in": "r²SCAN+U (U = 3 eV on Cu)", "starting_structure": "a measured one from the Crystallography Open Database"}, "ground_state": {"method": "r²SCAN+U", "program": "dft", "energy_above_hull_meV_per_atom": 2, "magnetic_order": "antiferromagnetic", "kind_of_order_is_decided_in_this_method": false}, "notes_on_the_results": {"notes": ["In the calculated order, spins are opposed in all of the Cu–Cu pairs at 3.34 Å. The real crystal's pattern can be another.", "It isn't an altermagnet, since an inversion takes one spin's atoms to the other's, which makes the two spins' bands the same at every k-point. None of the orders that were searched is one.", "The remaining notes are on the crystal's structure and ground state.", "The magnetic order is undecided, since the lowest states are too close to rank with confidence.", "The gap depends on the order: in r²SCAN+U and on the same k-points, another state, with a net moment of 1.0 μB per formula unit, has a gap that is 0.06 eV narrower."]}}